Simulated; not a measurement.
{"formula": "Co2Zn2Ga", "space_group": "P4/mbm", "property": "magnetic ground state among collinear orders", "method": {"name": "r²SCAN", "program": "dft", "known_error": "On metals of V to Ni other than oxides and halides in our tests, it told rightly whether a magnet has a net moment or is an antiferromagnet in 82 of 96, made strong magnets' net moments 14% too large on average, and gave moments to 13 of 22 that have no magnetic order. Its competing phases and elements may have used any of our builds. Put on one zero, their energies agreed within 0.13 meV per atom in nine of ten, but about one magnetic run in fifty ended in another state."}, "notes": ["The moments are spins alone, and a site's is that within a sphere whose radius is about 0.4 of its atom's shortest bond.", "r²SCAN puts the magnetic metals Cr, Fe and Co too low in energy beside many of their compounds, so one that has been made can seem unstable, most of all where that element is among its competing phases.", "Plain r²SCAN's moments in the antiferromagnetic metals that we tested were about right where the measured ones are large, but 1 to 2 μB too high where those are about 2 μB or less. Plain r²SCAN also gives moments, small or large, to many metals that have no magnetic order."], "caution": "Some of these results are doubtful; see the notes after them.", "values": {"magnetic_order": "antiferromagnetic", "kind_of_order_is_decided_in_this_method": true, "net_moment_μB_per_formula_unit": 0.0, "site_moments_μB": {"Co": [1.35, -1.35]}, "list_of_orders": [{"order": "the ground state's order (spins opposed in all of the Co–Co pairs at 3.23 Å and all at 3.75 Å)", "energy_meV_per_magnetic_atom": -117}, {"order": "spins opposed in half of the Co–Co pairs at 3.23 Å and all at 3.75 Å (0.9 μB on Co)", "energy_meV_per_magnetic_atom": -24}, {"order": "spins opposed in all of the Co–Co pairs at 3.23 Å and none at 3.75 Å (0.7 μB on Co)", "energy_meV_per_magnetic_atom": -15.2}, {"order": "no moments", "energy_meV_per_magnetic_atom": 0}]}, "structure": {"cell": {"a": 5.911, "c": 3.795}, "sites": [["Co", "4g", 0.1338, 0.6338, 0], ["Zn", "4h", 0.3376, 0.8376, 0.5], ["Ga", "2a", 0, 0, 0]], "relaxed_in": "r²SCAN", "starting_structure": "a calculated one from the Alexandria database"}, "ground_state": {"method": "r²SCAN", "program": "dft", "energy_above_hull_meV_per_atom": 112}, "notes_on_the_results": {"notes": ["By their coarse meshes of k-points, the list's energies can be several meV off.", "Spins are parallel out to 2.24 Å, and opposed in all of the Co–Co pairs at 3.26 Å and in all at 3.79 Å.", "This is the lowest state found from 13 collinear starts. The list's distances and energies, per Co, are from rougher runs with fewer k-points, on the structure relaxed from parallel spins. With the two compared states relaxed and with the full k-points, this state lies 129 meV per Co below the state without moments."]}}